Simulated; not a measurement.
{"material": "amorphous SiO₂/largely crystalline HfO₂ with an oxide layer of C, at 10.9×10¹⁴ cations/cm²", "family": "thinner and thicker dipole layers between amorphous silica and largely crystalline hafnia", "design": {"dopant": "C", "codopant": null, "share": 50, "cations": 12}, "added_cations_1e14_per_cm2": {"C": 10.88}, "method": "Learned potentials made this structure. NEP89 quenched the two films, and PET-MAD relaxed them, and then, with every mass set to 25 u, melted the middle of the stack at 5000 K, held it at 3200 K for 4.5 ps, cooled it to 1400 K in 9 ps and then to 100 K, and relaxed it. r²SCAN at 500 eV (PAW, Γ point, dipole correction) then relaxed it for up to 12 steps, towards 0.12 eV/Å. Atoms tagged 0 stayed where the potentials put them, and those tagged 2 moved as one body. The undoped stacks' and crystalline oxides' values were calculated beforehand in the DFT code, with the same PAW files. A threshold shift is the vacuum step of a blank, which is the same stack with a layer of HfO₂, less this stack's. In trials with C alone, at eight cations a cell, no chain of bonds joined the silica to the hafnia in 12 of 16 cells. The shift of such a cell is that of two separate faces with the oxide between them, and not of a bonded gate stack. About half of the carbon was free CO₂. The blank's layer has as many cations as this one. What HSE06 adds to the blank is taken from a blank with eight. No cell was tested for whether bonds still join the silica to the hafnia.", "check_against_measurements": "At this dose the method failed its check. With La, Al and Y, mean shifts from the blank were 0.37 V off, where predicting no shift gives 0.29, though the three came out in the measured order. From the stack with no layer, which wasn't the check's zero, they were 0.20 V off. The measured values were interpolated or scaled from other doses, and the other elements and quantities are unchecked at this one. No measured shift was compared for C.", "limits": "There is no silicon channel, gate metal or fixed charge, and the layer was put at the interface by hand. The potentials have no explicit long-range electrostatics. PET-MAD's energies favour large dipoles more than r²SCAN's do, so it probably exaggerates differences between layers. The slab's free faces can set its gap. The melt's height is fixed by an assumed volume for each oxide, which the added thickness mostly repeats.", "note": "This is one small glass. Its step scatters from glass to glass by 0.6 to 1.2 V, depending on the layer, so only the mean of many is a prediction. A state's shares are as the DFT code divides it among the atoms, and another division would give other shares.", "zero_of_the_shifts": "The blank only adds HfO₂ to HfO₂, which should shift nothing, yet its vacuum step lies 0.41 ± 0.05 V from that of the stack with no layer, for an unknown cause. So the zero of these shifts is unsure by about that much, and those from the blank were mostly more negative than the measured ones.", "r2SCAN": {"vacuum_step_hafnia_less_silica_eV": 0.735, "slab_gap_eV": 3.369, "highest_filled_state_shares": {"O": 0.95, "Si": 0.0, "Hf": 0.05, "C": 0.0}, "lowest_empty_state_shares": {"O": 0.7, "Si": 0.26, "Hf": 0.0, "C": 0.04}, "threshold_shift_V": -1.82, "largest_force_left_eV_per_angstrom": 0.921, "dopants": {"C": {"effective_coordination_number": 2.0, "oxygen_bond_angstrom": 1.162, "share_of_its_oxygens_on_Si": 0.0, "share_of_its_oxygens_on_Hf": 0.17}}, "Si_O_Si_bridges": 48, "oxygens_on_one_Si": 0, "O_O_bonds": 0}, "structure_from_the_learned_potentials": {"cell_angstrom": [10.5, 10.5, 32.0], "elements": "O O O Si O O Si O O Si Si Si O O Si Si O Si O Si O Si Si Si O O Si O Si O O O Si Si O O Si O O Si O O Si O O O O O O O O O O Si O Si Si O O Si O O O O O O O O Si O O O O O O O Hf Hf Hf Hf Hf Hf O Hf O Hf O O O O Hf O Hf O O O Hf O O Hf O O O O O O Hf Hf O O O O Hf Hf O O O O O O O O O O Hf O O O O O Hf Hf Hf Hf O Hf O Hf O O O O O Hf O O O C O C O O C O O O O C O O O C O O O C C C O O O C C C O O O C O O", "tags": "100100001000001110111101111100100010100001000010111100110001100001110101211222212111111212221122221122111111212121212111212221212211222212121221111111111111111111111111111111111111", "positions_angstrom": [[1.157, 9.985, 12.536], [1.394, 6.51, 7.32], [8.62, 4.161, 5.063], [0.598, 6.318, 10.764], [8.257, 10.079, 8.602], [5.277, 7.773, 5.534], [3.845, 8.242, 6.102], [9.301, 0.424, 6.501], [4.974, 8.329, 10.078], [4.896, 7.31, 8.813], [1.675, 0.043, 8.688], [8.517, 4.153, 8.191], [9.757, 8.275, 7.234], [2.667, 0.768, 7.651], [8.412, 10.024, 10.187], [7.023, 2.273, 10.963], [5.663, 2.133, 11.854], [6.628, 7.547, 6.388], [4.424, 5.887, 9.49], [2.541, 10.451, 11.768], [4.032, 2.122, 9.787], [7.673, 7.902, 12.004], [4.367, 3.67, 6.105], [4.734, 8.186, 11.69], [9.955, 9.791, 10.653], [10.085, 5.177, 11.334], [8.488, 4.978, 11.113], [0.726, 7.585, 11.76], [2.022, 5.938, 5.938], [6.277, 7.185, 7.955], [7.656, 8.648, 10.572], [3.202, 4.806, 5.971], [3.911, 0.792, 6.641], [8.727, 9.536, 7.152], [6.527, 2.606, 9.438], [3.847, 7.892, 7.706], [10.456, 8.993, 11.99], [3.892, 2.138, 5.683], [4.679, 3.568, 7.695], [0.535, 7.675, 8.041], [0.061, 2.708, 6.232], [7.919, 3.509, 11.576], [7.195, 4.681, 5.733], [7.486, 8.92, 6.321], [1.434, 8.998, 8.284], [0.747, 5.16, 5.221], [9.019, 8.562, 12.739], [3.81, 9.864, 5.86], [0.018, 6.965, 9.399], [7.832, 0.865, 10.915], [6.146, 8.21, 12.538], [3.083, 1.467, 12.153], [7.202, 4.192, 7.271], [10.064, 4.243, 5.882], [7.781, 6.267, 11.838], [3.618, 5.549, 10.883], [5.148, 2.332, 8.623], [7.341, 6.294, 5.672], [0.371, 0.977, 8.487], [4.133, 2.46, 11.371], [2.245, 10.495, 10.187], [2.702, 7.331, 5.348], [9.688, 4.899, 7.334], [8.979, 2.593, 8.307], [5.714, 4.137, 5.255], [2.037, 5.637, 10.568], [3.893, 4.072, 11.514], [8.227, 4.985, 9.524], [9.943, 1.676, 7.356], [4.05, 6.717, 11.941], [5.21, 1.019, 7.637], [3.732, 9.387, 12.135], [9.984, 0.843, 26.937], [9.45, 3.118, 14.378], [1.25, 1.558, 21.21], [1.234, 3.236, 24.921], [2.987, 4.654, 25.403], [1.234, 1.991, 26.509], [8.24, 7.236, 26.512], [9.988, 5.659, 21.647], [6.486, 4.655, 25.402], [8.244, 2.984, 22.768], [9.918, 0.277, 19.244], [8.24, 8.221, 22.776], [1.247, 4.354, 21.293], [3.007, 0.399, 21.638], [6.496, 7.114, 23.057], [8.246, 8.485, 24.93], [4.719, 4.348, 21.294], [1.236, 5.764, 25.122], [9.987, 9.9, 25.415], [1.238, 8.486, 24.929], [1.242, 2.982, 22.752], [8.242, 6.8, 21.253], [9.99, 8.532, 26.892], [2.986, 8.534, 26.885], [8.236, 1.989, 26.507], [2.984, 3.286, 26.878], [6.485, 4.4, 23.239], [6.49, 5.656, 21.624], [9.985, 3.285, 26.883], [4.735, 0.516, 25.118], [9.993, 9.645, 23.25], [8.214, 9.605, 21.323], [6.485, 9.636, 23.282], [2.991, 7.118, 23.046], [4.747, 8.23, 22.775], [2.989, 5.653, 21.63], [4.738, 5.768, 25.114], [2.984, 4.399, 23.248], [6.483, 3.285, 26.873], [4.788, 1.556, 21.292], [2.984, 9.902, 25.411], [6.496, 0.403, 21.708], [2.991, 6.091, 26.931], [8.241, 4.34, 21.294], [8.238, 0.512, 25.123], [9.984, 7.118, 23.068], [2.995, 6.437, 19.136], [2.989, 1.864, 23.036], [2.985, 0.846, 26.934], [1.226, 6.812, 21.276], [1.233, 0.514, 25.124], [4.733, 3.242, 24.919], [6.485, 9.903, 25.411], [6.502, 1.867, 23.111], [6.487, 6.092, 26.93], [4.754, 9.61, 21.306], [8.241, 3.236, 24.921], [8.238, 5.765, 25.119], [9.98, 0.386, 21.63], [4.749, 2.995, 22.777], [4.734, 1.991, 26.503], [4.739, 7.238, 26.509], [9.986, 6.09, 26.935], [9.987, 4.651, 25.407], [9.996, 1.864, 23.023], [1.237, 7.237, 26.513], [4.753, 6.807, 21.269], [6.488, 8.534, 26.883], [2.993, 9.654, 23.252], [4.737, 8.49, 24.927], [6.483, 0.845, 26.931], [1.236, 8.238, 22.775], [3.378, 1.403, 18.989], [8.209, 1.552, 21.255], [3.195, 1.71, 15.549], [8.709, 2.232, 14.487], [7.968, 1.347, 14.609], [10.102, 4.493, 18.59], [6.895, 5.036, 14.864], [1.256, 9.611, 21.304], [0.192, 0.661, 18.463], [5.541, 7.781, 17.108], [7.638, 7.23, 14.894], [6.847, 3.283, 18.127], [8.383, 9.12, 17.318], [1.676, 7.466, 15.455], [1.128, 0.846, 14.957], [4.415, 4.442, 16.245], [6.458, 5.314, 19.17], [3.12, 2.519, 18.8], [2.969, 8.726, 18.776], [10.117, 3.544, 17.942], [0.878, 7.701, 14.655], [6.641, 4.289, 18.643], [2.162, 1.28, 15.239], [9.015, 8.16, 17.188], [9.668, 7.206, 17.075], [2.847, 3.626, 18.611], [0.95, 1.024, 17.685], [3.454, 4.498, 15.602], [2.986, 7.587, 18.953], [5.301, 8.902, 16.912], [10.055, 5.456, 19.242], [9.993, 4.392, 23.249], [2.475, 7.239, 16.27], [7.262, 6.132, 14.875], [2.484, 4.561, 14.968], [5.039, 10.014, 16.727]]}, "structure_after_r2SCAN": {"cell_angstrom": [10.5, 10.5, 32.0], "elements": "O O O Si O O Si O O Si Si Si O O Si Si O Si O Si O Si Si Si O O Si O Si O O O Si Si O O Si O O Si O O Si O O O O O O O O O O Si O Si Si O O Si O O O O O O O O Si O O O O O O O Hf Hf Hf Hf Hf Hf O Hf O Hf O O O O Hf O Hf O O O Hf O O Hf O O O O O O Hf Hf O O O O Hf Hf O O O O O O O O O O Hf O O O O O Hf Hf Hf Hf O Hf O Hf O O O O O Hf O O O C O C O O C O O O O C O O O C O O O C C C O O O C C C O O O C O O", "tags": "100100001000001110111101111100100010100001000010111100110001100001110101211222212111111212221122221122111111212121212111212221212211222212121221111111111111111111111111111111111111", "positions_angstrom": [[1.138, 10.013, 12.574], [1.394, 6.51, 7.32], [8.62, 4.161, 5.063], [0.588, 6.351, 10.789], [8.257, 10.079, 8.602], [5.277, 7.773, 5.534], [3.845, 8.242, 6.102], [9.301, 0.424, 6.501], [4.968, 8.329, 10.08], [4.896, 7.31, 8.813], [1.675, 0.043, 8.688], [8.517, 4.153, 8.191], [9.757, 8.275, 7.234], [2.667, 0.768, 7.651], [8.398, 10.034, 10.192], [7.015, 2.286, 10.965], [5.657, 2.163, 11.858], [6.628, 7.547, 6.388], [4.417, 5.891, 9.488], [2.52, 10.462, 11.783], [4.035, 2.113, 9.785], [7.652, 7.911, 12.01], [4.367, 3.67, 6.105], [4.722, 8.191, 11.693], [9.932, 9.809, 10.689], [10.075, 5.203, 11.338], [8.482, 4.997, 11.106], [0.698, 7.609, 11.802], [2.022, 5.938, 5.938], [6.277, 7.185, 7.955], [7.647, 8.657, 10.577], [3.202, 4.806, 5.971], [3.911, 0.792, 6.641], [8.727, 9.536, 7.152], [6.523, 2.621, 9.439], [3.847, 7.892, 7.706], [10.427, 9.02, 12.032], [3.892, 2.138, 5.683], [4.679, 3.568, 7.695], [0.535, 7.675, 8.041], [0.061, 2.708, 6.232], [7.921, 3.523, 11.561], [7.195, 4.681, 5.733], [7.486, 8.92, 6.321], [1.434, 8.998, 8.284], [0.747, 5.16, 5.221], [8.986, 8.564, 12.763], [3.81, 9.864, 5.86], [0.027, 6.991, 9.414], [7.809, 0.872, 10.909], [6.131, 8.229, 12.543], [3.083, 1.473, 12.15], [7.202, 4.192, 7.271], [10.064, 4.243, 5.882], [7.753, 6.278, 11.819], [3.611, 5.561, 10.881], [5.148, 2.332, 8.623], [7.341, 6.294, 5.672], [0.371, 0.977, 8.487], [4.126, 2.466, 11.365], [2.214, 10.494, 10.2], [2.702, 7.331, 5.348], [9.688, 4.899, 7.334], [8.979, 2.593, 8.307], [5.714, 4.137, 5.255], [2.03, 5.68, 10.59], [3.866, 4.075, 11.496], [8.23, 4.998, 9.515], [9.943, 1.676, 7.356], [4.059, 6.716, 11.944], [5.21, 1.019, 7.637], [3.706, 9.384, 12.126], [10.078, 1.056, 27.643], [9.617, 3.784, 14.216], [1.328, 1.8, 21.918], [1.329, 3.449, 25.627], [3.082, 4.866, 26.108], [1.329, 2.204, 27.215], [8.335, 7.448, 27.218], [10.082, 5.893, 22.359], [6.581, 4.868, 26.107], [8.334, 3.21, 23.468], [10.024, 0.393, 19.836], [8.334, 8.458, 23.48], [1.343, 4.578, 21.992], [3.086, 0.614, 22.351], [6.581, 7.337, 23.76], [8.34, 8.698, 25.635], [4.824, 4.582, 22.0], [1.331, 5.977, 25.828], [10.082, 10.113, 26.121], [1.333, 8.698, 25.634], [1.33, 3.201, 23.463], [8.335, 7.038, 21.956], [10.085, 8.745, 27.597], [3.08, 8.747, 27.591], [8.33, 2.202, 27.213], [3.079, 3.499, 27.583], [6.583, 4.614, 23.936], [6.583, 5.898, 22.362], [10.08, 3.498, 27.588], [4.83, 0.728, 25.824], [10.085, 9.862, 23.944], [8.309, 9.839, 22.021], [6.579, 9.856, 23.97], [3.082, 7.324, 23.762], [4.829, 8.458, 23.478], [3.083, 5.869, 22.359], [4.832, 5.981, 25.82], [3.079, 4.597, 23.949], [6.578, 3.498, 27.579], [4.858, 1.803, 21.943], [3.079, 10.115, 26.117], [6.584, 0.632, 22.405], [3.085, 6.304, 27.636], [8.333, 4.573, 21.985], [8.333, 0.725, 25.828], [10.086, 7.336, 23.766], [3.092, 6.188, 19.79], [3.081, 2.073, 23.739], [3.08, 1.058, 27.639], [1.333, 7.049, 21.948], [1.328, 0.726, 25.83], [4.828, 3.454, 25.624], [6.58, 10.116, 26.116], [6.584, 2.083, 23.789], [6.582, 6.304, 27.635], [4.841, 9.846, 22.014], [8.336, 3.449, 25.626], [8.333, 5.978, 25.824], [10.072, 0.622, 22.338], [4.833, 3.209, 23.474], [4.829, 2.204, 27.209], [4.834, 7.451, 27.214], [10.081, 6.303, 27.64], [10.082, 4.864, 26.112], [10.081, 2.08, 23.742], [1.332, 7.45, 27.219], [4.832, 7.05, 21.946], [6.583, 8.746, 27.588], [3.082, 9.855, 23.95], [4.832, 8.703, 25.632], [6.578, 1.058, 27.637], [1.335, 8.461, 23.476], [3.148, 0.918, 19.848], [8.312, 1.792, 21.943], [3.391, 2.167, 15.904], [9.151, 2.714, 14.13], [8.676, 1.654, 14.048], [10.296, 4.469, 19.46], [6.633, 4.506, 14.601], [1.345, 9.84, 22.005], [0.195, 0.515, 18.892], [5.438, 7.911, 17.482], [7.392, 6.674, 14.958], [6.548, 3.279, 19.184], [8.337, 9.13, 17.462], [1.455, 8.261, 15.705], [1.328, 1.663, 14.963], [4.814, 4.912, 17.214], [6.527, 5.504, 19.865], [3.158, 2.033, 19.492], [3.055, 8.473, 19.359], [10.38, 3.421, 18.979], [0.49, 8.364, 15.084], [6.526, 4.37, 19.551], [2.358, 1.919, 15.434], [8.757, 8.045, 17.439], [9.196, 6.969, 17.42], [3.14, 3.117, 19.095], [0.846, 0.616, 17.934], [3.715, 4.968, 16.846], [3.078, 7.341, 19.582], [5.141, 9.014, 17.265], [10.178, 5.549, 19.893], [10.084, 4.609, 23.94], [2.416, 8.162, 16.335], [7.014, 5.588, 14.782], [2.615, 5.036, 16.472], [4.844, 10.11, 17.044]]}, "run_times": ["melt and quench of 2 cells with the learned potential PET-MAD, 64 runs (180 atoms): 2,877 to 6,051 s each on 4 vCPUs (AMD EPYC, Intel Xeon).", "r²SCAN relaxation, 117 runs (180 atoms): 285 to 1,718 s each on 16 vCPUs (AMD EPYC, Intel Xeon).", "HSE06 single point, 3 runs (180 atoms): 545 to 676 s each on 16 vCPUs (AMD EPYC).", "r²SCAN relaxation, 4 runs (180 atoms): 902 to 1,943 s each on 16 vCPUs (AMD EPYC, Intel Xeon)."]}